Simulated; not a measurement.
{"formula": "C10H18MnN2O8", "space_group": "P2_1/c", "property": "effective masses", "method": {"name": "r²SCAN+rVV10 without spin–orbit coupling or phonons, as the bare bands' conductivity masses, averaged over each edge's carriers at 300 K", "program": "The DFT code and BoltzTraP2 26.3.1"}, "notes": ["A carrier's mass is the harmonic mean over directions.", "The distance to the next band is the least at one k-point, among the states within 0.1 eV of the edge.", "The moments are held in their order, which a real crystal may have lost at 300 K. Another order, even of nearly the same energy, can halve or double a heavy mass.", "Values are capped at 50 mₑ. A heavier mass is only rough, and the interpolation's noise can make it far too light.", "The remaining notes are on the crystal's structure and ground state.", "Without a U, the gap in r²SCAN+rVV10 of a compound with moments on an open d shell can be several times too narrow.", "r²SCAN+rVV10 can choose the wrong magnetic order, or give one to a crystal that really has none."], "caution": "Some of these results are doubtful; see the notes after them.", "values": {"electron_mass_mₑ": 7.2, "electron_masses_by_direction_mₑ": {"along c": 2.9, "along b": 21, "normal to the bc plane": 43}, "electron_density_of_states_mass_mₑ": 6.6, "effective_density_of_conduction_states_at_300_K_per_cm3": 4.3e+20, "distance_to_the_next_conduction_band_of_its_spin_eV": 0.0, "hole_mass_mₑ": 19, "hole_masses_by_direction_mₑ": {"along b": 6.7, "along c": "over 50", "normal to the bc plane": "over 50"}, "hole_density_of_states_mass_mₑ": 10, "effective_density_of_valence_states_at_300_K_per_cm3": 8.4e+20, "distance_to_the_next_valence_band_of_its_spin_eV": 0.0}, "structure": {"cell": {"a": 8.387, "b": 11.926, "c": 8.032, "beta": 115.36}, "sites": [["N", "4e", 0.4284, 0.2171, 0.0145], ["H", "4e", 0.1281, 0.663, 0.7503], ["H", "4e", 0.1207, 0.7136, 0.5635], ["H", "4e", 0.165, 0.2434, 0.9316], ["H", "4e", 0.3302, 0.125, 0.4063], ["H", "4e", 0.3097, 0.6834, 0.3063], ["H", "4e", 0.3781, 0.626, 0.5292], ["H", "4e", 0.4529, 0.5647, 0.3737], ["H", "4e", 0.4724, 0.665, 0.1086], ["H", "4e", 0.5376, 0.124, 0.6072], ["Mn", "2a", 0, 0, 0], ["C", "4e", 0.0102, 0.0351, 0.3864], ["C", "4e", 0.038, 0.5772, 0.9696], ["C", "4e", 0.2693, 0.1798, -0.0142], ["C", "4e", 0.4191, 0.6431, 0.4197], ["C", "4e", 0.4568, 0.1669, 0.4781], ["O", "4e", 0.0236, 0.0792, 0.2517], ["O", "4e", 0.0844, 0.6704, 0.9331], ["O", "4e", 0.1493, 0.6454, 0.6408], ["O", "4e", 0.2389, 0.0815, 0.0158]], "relaxed_in": "r²SCAN+rVV10", "starting_structure": "a measured one from the Crystallography Open Database"}, "ground_state": {"method": "r²SCAN+rVV10", "program": "dft", "energy_above_hull_meV_per_atom": 182, "magnetic_order": "antiferromagnetic"}, "notes_on_the_results": {"notes": ["Holes: 6.67 mₑ along b, 280 along c and 2600 normal to the bc plane, with a harmonic mean of 19.5. Their density-of-states mass, with all bands and valleys, is 10.4 mₑ. At the edge's own wavevector, the next band of its spin lies 0.09 eV lower. Among the states within 0.1 eV of the edge, that vertical distance falls to zero.", "The gap of these bands, 2.36 eV, is well under HSE06's, 3.96, so their edges may be other states than the real ones, or have other shapes.", "The magnetic cell is twice as large as the crystal's primitive cell. That folds the bands, so the next band can be the same one, brought from another wavevector.", "A check of the slopes at some points suggests that the interpolation makes the holes about 9% too light.", "The remaining notes are on the crystal's structure and ground state.", "The crystal's relaxation moved far from the starting structure.", "The spins lie 7.2 Å or more apart and hardly couple, so they would be paramagnetic at all but the lowest temperatures."], "on_the_method": {"known_error": "We have no test on magnets or on bands as narrow as its electrons' and holes', whose masses depend strongly on the functional, and whose real carriers often hop as small polarons."}}, "run_times": {"this_property": ["r²SCAN+rVV10 single point with band energies, 6 runs (156 atoms, 40 k-points, spin-polarised): from 2.1 min (bands at 1 k-point) to 25 min (bands at 320 k-points) on 16 vCPUs, summing to 64 min.", "BoltzTraP2, band interpolation and Boltzmann transport (156 atoms, 24 bands, 103 irreducible k-points): 4 s on 4 vCPUs (Intel Xeon).", "Together these used 17 vCPU-hours."]}}